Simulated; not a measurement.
{"formula": "Hf6InSb2", "space_group": "P-62m", "property": "Bader charges", "method": {"name": "r²SCAN, with Bader's analysis of the density", "program": "our DFT code", "known_error": "In our tests on over 100 crystals, our DFT code's and VASP's mean charges of an element differed by 0.01 e in the median, and by about 0.3 e at most, in perchlorates, where our DFT code's match a calculation with all the electrons."}, "notes": ["A Bader charge is not an oxidation state: in a salt it's usually smaller, and in an alloy it also counts how the atoms share the space.", "Our own script averages the atoms' charges, and gives any maximum of the density on a bond between two like atoms of a non-metal or metalloid to those atoms.", "Electrons between the atoms, as in an electride, count as an atom's unless the density has a maximum there.", "The values leave out spin–orbit coupling."], "structure": {"cell": {"a": 7.609, "c": 3.949}, "sites": [["Hf", "3f", 0.407, 0, 0], ["Hf", "3g", 0.745, 0, 0.5], ["In", "1a", 0, 0, 0], ["Sb", "2d", "1/3", "2/3", 0.5]], "relaxed_in": "r²SCAN", "starting_structure": "a calculated one from the Alexandria database"}, "values": {"mean_charges_e": {"Hf": 0.93, "In": -1.82, "Sb": -1.87}, "mean_basin_volumes_Å3": {"Hf": 18.6, "In": 25.7, "Sb": 30.5}}, "ground_state": {"method": "r²SCAN", "program": "our DFT code", "energy_above_hull_meV_per_atom": 49, "magnetic_order": "none"}, "run_times": {"this_property": ["Our DFT code, r²SCAN single point with Bader charges (9 atoms, 637 k-points): 1.7 min on 4 vCPUs (Intel Xeon)."]}}